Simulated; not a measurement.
{"formula": "LaCuSe2", "space_group": "P2_1/c", "property": "point defect", "of": {"defect": "interstitial La"}, "method": {"name": "r²SCAN supercell at one k-point, searched from several starting structures in PBEsol, corrected for its size, and set against HSE06's band edges", "program": "VASP 6.6.1, with our DFT code for the band edges and the permittivity, and pydefect 0.10.1 for the correction"}, "notes": ["Charges from +3 to +1 were calculated, in a supercell of 48 atoms whose images lie 10.2 Å apart. There, at one mean-value k-point, away from Γ, VASP relaxed ten defect structures with PBEsol, and then, with r²SCAN, the best at each charge that the defect held. A relaxation stops, often at its first step in the second functional, once it is predicted to gain under 4 meV more in the first or 8 meV in the second, and that gain is counted. One that runs out of steps may have up to 50 meV left. The size correction (after Kumagai and Oba) uses a static permittivity of 17 to 21 by axis.", "The remaining notes are on the crystal's structure and ground state.", "r²SCAN puts Cu's and Ag's filled d levels too high, so such a compound's gap is typically 0.6 to 1.1 eV too narrow, and can close."], "caution": "Some of these results are doubtful; see the notes after them.", "structure": {"cell": {"a": 6.853, "b": 7.596, "c": 7.24, "beta": 97.26}, "sites": [["La", "4e", 0.191, 0.0503, 0.2999], ["Cu", "4e", 0.4314, 0.6571, 0.452], ["Se", "4e", 0.0901, 0.7249, 0.4985], ["Se", "4e", 0.4088, 0.1144, 0.7229]], "relaxed_in": "r²SCAN", "starting_structure": "a measured one from the Crystallography Open Database"}, "values": {"stable_charges": null, "transition_levels": null, "formation_energy_with_fermi_level_at_valence_band_top_eV": null, "formation_energy_with_fermi_level_in_mid_gap_eV": null}, "ground_state": {"method": "r²SCAN", "program": "our DFT code", "energy_above_hull_meV_per_atom": 0, "magnetic_order": "none"}, "notes_on_the_results": {"notes": ["The band edges are HSE06's, by our DFT code, 1.7 eV apart. Aligned by the mean electrostatic potential, HSE06's valence-band top lies 0.42 eV below r²SCAN's, and its conduction-band bottom 0.09 eV above r²SCAN's, whose gap is 1.21 eV with the supercell's settings. Unless it is said below, a deep level stays put while those edges move, so its depth changes by that edge's shift.", "The defect's levels aren't settled, since at a charge of +3 the whole cell rearranged. Started from the same rearrangement, the perfect supercell gains nothing that matters in PBEsol, so the rearrangement is the defect's own, and reaches too far for this cell.", "The study goes on without counting those runs of the defect, so none of the numbers below is settled. As the Fermi level rises through the gap, the defect's charge goes from +3 to +2, then +1, then 0. (+3/+2) lies 1.07 eV above the valence-band top and 0.66 eV below the conduction-band bottom. (+2/+1) lies 1.13 eV above the valence-band top and 0.60 eV below the conduction-band bottom. (+1/0) is shallow: no deeper state of its electron was found, and a hydrogen-like model with a calculated band mass of 0.43 free-electron masses binds it by roughly 0.016 eV.", "At a charge of +3, it has 5 Se at 2.75 to 3.06 Å and 3 Cu at 3.11 to 3.35 Å, and one Cu atom has moved 2.7 Å away from it. At a charge of +2, with one unpaired electron and 59% of the atoms' spin on two La and one Cu, it has 5 Se at 2.79 to 3.14 Å and 2 Cu at 3.05 to 3.29 Å, and one Cu atom has moved 2.7 Å away from it. At a charge of +1, it has 5 Se at 2.80 to 3.16 Å and 2 Cu at 2.89 to 3.26 Å, and one Cu atom has moved 2.6 Å away from it.", "Formation energy, not settled: 4.74 eV with the Fermi level in mid-gap (2.16 eV at the valence-band top and 6.06 eV at the conduction-band bottom), under the conditions of growth that favour the defect most, with a chemical potential, counted from the element at 0 K, of −4.95 eV for La, in equilibrium with elemental Cu and solid La₂Se₃ (structure by analogy). Under the conditions that favour it least, it costs 0.47 eV more.", "At a charge of +2 the defect can capture a hole from the valence-band top, which frees 1.07 eV. Its luminescence isn't settled, since its levels aren't, so these numbers are only for information. The atoms then rearrange, by 36.0 amu^½ Å in mass-weighted distance, and give 0.56 eV to phonons, so the emission peaks at 0.51 eV. Of that relaxation, 0.10 eV is the correction for the cell's size, mostly for the ions' polarisation beyond it. The motion and its forces are only those within the cell. An atom moves by 1.5 Å or more, so that distance is too long if a like site lies nearer. By the forces that set off that motion, the phonons' mean energy is 11 meV, and so the Huang–Rhys factor is 52. That makes the band 0.18 eV wide at half its height in the cold, and 0.40 eV at 300 K. The two states' parabolas cross 0.12 eV up, which is the classical barrier to capture without light. Any error in HSE06's gap passes into these energies.", "At a charge of +3 at least one starting structure didn't settle, or rearranged the whole cell, and is left out. Where La has a partly filled d or f shell, its levels are less sure, since r²SCAN misplaces such a shell. The spin isn't settled, since with two unpaired electrons the charge of +1 lies only about 0.11 eV higher than with none. Much of the conduction-band bottom lies on La, whose 4f levels r²SCAN misplaces, so the defect's levels are less sure than usual. No run was made at a charge of 0, so a deeper state there isn't ruled out. No run was made at a negative charge, since the search stops where PBEsol shows no level of the defect's own for more electrons, so such a state isn't ruled out.", "These further numbers aren't settled. Another state at a charge of +3 isn't counted, since the whole cell rearranged. If it is counted, then by r²SCAN's own states, at +3, +2 and +1, (+3/+1) lies 0.53 eV below the conduction-band bottom. The formation energy in mid-gap is then 4.55 eV, under the conditions of growth that favour the defect most.", "Each charge's spin was chosen at a k-point that splits degenerate levels, and in PBEsol unless another came close there, so a higher one may be the true one. Only its likeliest places were calculated, so a lower one may have been missed. At a charge of +3, +2 and +1 it has pushed one Cu so far that it may have taken that atom's site, and left that atom as the interstitial. The two may then cost less apart. Only the nearest neighbours are listed, so longer bonds may be left out."], "on_the_method": {"known_error": "This sort of defect wasn't checked systematically, but donors' levels deeper than 0.1 eV were 0.4 eV from measured ones on average, and anion vacancies' 0.6 eV; formation energies were 0.5 eV off for Schottky and Frenkel pairs, nearly all in halides, and a like calculation of neutral oxygen vacancies was 0.8 eV off."}}, "run_times": {"this_property": ["Our DFT code, r²SCAN single point (16 atoms, 36 k-points): 19 s on 4 vCPUs (AMD EPYC).", "Our DFT code, HSE06 single point with band energies (16 atoms, 40 k-points, bands at 1 k-point): 4.7 min on 16 vCPUs (AMD EPYC).", "Our DFT code, r²SCAN single point with band energies (16 atoms, 60 k-points, bands at 4 k-points): 26 s on 4 vCPUs (AMD EPYC).", "Our DFT code, r²SCAN DFPT Γ-point phonons, permittivity and Born charges with their ground state (16 atoms, 60 k-points, further k-points of its own for the field's response): 4.2 min on 16 vCPUs (AMD EPYC).", "pydefect, finite-size charge corrections, 18 runs: 2 to 3 s each on 4 vCPUs, summing to 41 s.", "Its runs, timed or not, include those on the perfect crystal, and any on an element, but not those behind its hull of competing phases."]}}